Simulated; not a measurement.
{"formula": "ScCoSi", "space_group": "Pnma", "property": "phonon-limited electrical resistivity", "method": {"name": "An attempt at harmonic phonons and their coupling to the electrons by linear response in r²SCAN, without spin–orbit coupling, and then at the Boltzmann equation, whose result our own script scales to the converged plasma energy", "program": "dft", "known_error": "In our tests it gave 0.35 to 1.6 times the measured resistivities of 37 compounds, and typically 0.85 times."}, "caution": "Some of these results are doubtful; see the notes after them.", "values": {"resistivity_300K_microohm_cm": null}, "structure": {"cell": {"a": 6.445, "b": 3.979, "c": 6.789}, "sites": [["Sc", "4c", 0.0106, 0.25, 0.1958], ["Co", "4c", 0.3491, 0.25, 0.9408], ["Si", "4c", 0.2048, 0.25, 0.6105]], "relaxed_in": "r²SCAN", "starting_structure": "a calculated one from the Materials Project"}, "ground_state": {"method": "r²SCAN", "program": "dft", "energy_above_hull_meV_per_atom": 0, "magnetic_order": "antiferromagnetic"}, "notes_on_the_results": {"notes": ["No value is given. The ground state has moments, which a run in PBEsol didn't keep, and this calculation is of the crystal without them.", "It is a semimetal or a poor metal, with a plasma energy of 1.5 eV in r²SCAN, whose few carriers depend too much on the functional and the mesh. The run's numbers follow all the same. They may be far off.", "The DFT code relaxed the crystal again in r²SCAN, where its volume is 0.7% smaller. Linear response gave its harmonic phonons and their coupling to the electrons, on a mesh that stands for a supercell 12 Å wide. The electrons' smearing of 0.4 eV, with which the phonons were calculated, can hide a weak charge-density wave. For the sums over the Fermi surface, the phonons and their coupling were interpolated onto a much denser mesh.", "By the Boltzmann equation, phonons give a perfect crystal 135 μΩ cm at 300 K, as the inverse of its mean conductivity. It is 242 along a, 87.3 along b and 152 along c.", "Carriers, in r²SCAN: a plasma energy of 1.49 eV, 0.50 states per eV per atom at the Fermi level, and a root mean square speed of 0.16 × 10⁶ m/s. The plasma energy is a root mean square over directions. It is 1.08 along a, 1.84 along b and 1.46 along c. The density of states is averaged over much less than 0.1 eV, and a mean over that range differs from it.", "Scattering: λ = 0.31, and λ_tr = 0.31 with each collision counted by how much it turns the current. Half of λ_tr comes from phonons under 24.6 meV. The lifetime, by Drude's formula, is 16.2 fs.", "In μΩ cm, the resistivity is 1207 λ_tr over the square of the plasma energy in eV, times 0.90 for how fully 300 K excites the phonons, and times 0.90 for the rest: the current favours the states that scatter least, and the bands change within kT of the Fermi level. With only the temperature and the phonons' excitation changed, as in Ziman's formula, it rises by 0.397% per K at 300 K, and falls to 13.7 μΩ cm at 77 K, where that formula errs high. Half of the resistivity at 77 K comes from phonons under 19.8 meV.", "The mean free path, weighted by the current, is 3.52 nm. A square wire 8 nm wide along b, the best of three directions at right angles, would have 107 μΩ cm, if its walls scatter every electron diffusely. Wires in other directions may differ: in our two tests on cubic metals, they gave up to 7% more in NiAl, and about twice as much in ReO₃.", "By Drude's formula, the resistivity is scaled from the plasma energy on the Fermi surface's mesh to the converged one. The mean free path isn't scaled, and its change with the mesh isn't given. With an eighth of the points on the mesh for the Fermi surface, the resistivity comes out within 1%, and the wire's differs by under 1%. The full mesh's density of states is within 3% of the converged one. The phonons' own mesh wasn't refined. At q = (0, 0, 0.5), q = (0, 0.5, 0), q = (0, 0.5, 0.5), q = (0.5, 0, 0.5), q = (0.5, 0.5, 0) and q = (0.5, 0.5, 0.5) in the reciprocal axes of the cell that is given, where a distortion would double the primitive cell, the phonons are merely interpolated, so an instability there could be missed.", "The remaining notes are on the crystal's structure and ground state.", "DFT often gives a metal weak moments that the real one lacks, so this one's may not be real."]}, "run_times": {"this_property": ["r²SCAN single point (12 atoms, 54 k-points): 5 s on 4 vCPUs (AMD EPYC 9R45).", "r²SCAN single point (12 atoms, 540 k-points): 6 s on 16 vCPUs (AMD EPYC).", "r²SCAN relaxation (12 atoms, 224 k-points, 5 steps): 30 s on 4 vCPUs (Intel Xeon 6975P-C).", "r²SCAN DFPT electron–phonon coupling with its ground state, Boltzmann resistivity and Eliashberg equations (12 atoms, 324 k-points, 12-point q-mesh, 6,144-point fine k- and q-mesh): 37 min on 60 vCPUs (Intel Xeon).", "Together these used 37 vCPU-hours."]}}